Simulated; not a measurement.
{"material": "amorphous Si₇₃Al₂₇ oxynitride with 36% N", "family": "silicate glasses and oxynitrides", "design": {"base": "Si", "second": "Al", "second_percent": 27, "third": null, "third_percent": 0, "fourth": null, "fourth_percent": 0, "nitrogen": 36}, "nominal_atomic_percent": {"Al": 10.46, "N": 22.05, "O": 39.2, "Si": 28.29}, "method": "One cell of this glass, which learned potentials quenched from the melt and DFT then relaxed. One cell's values scatter about the glass's. Springs kept the hot anions from pairing. So fast a quench leaves more disorder than a real glass has, and the composition may really crystallise or unmix. VASP then calculated the cells in r²SCAN+rVV10 at one k-point, without spin. A cell counts as relaxed if no force is over 0.15 eV/Å. A learned potential proposes how the ions follow a strain or a field, and directions in which it slides are pinned. That can leave one cell's modulus a fifth too high. The moduli are Voigt's averages, an upper bound. Neighbours are counted within 1.32 times the cation's usual distance to its three nearest anions, and their means are over the cations. The mean bond length averages each kind of bond's median. The formation energy is from the elements' crystals and molecules, whose runs had their own cutoff and k-meshes, with no correction. The electrons' responses are plain r²SCAN's. The spectrum is of independent electrons on a finer mesh, with the empty bands raised by HSE06's shift. Tauc's line is fitted where α is 30,000 to 200,000 per cm, and no gap is given where it ends well below the cells' lowest transitions. The index is at 633 nm, from ε∞ in a finite field, with that spectrum's dispersion.", "check_against_measurements": {"summary": "Against measurements on dense films and bulk glasses of oxides and oxynitrides, this method's mean error, and its root-mean-square error in a change, were: density 1% low and 5% (45 cases); Young's modulus 18% low and 21% (29 cases); index 1% high and 3% (34 cases); dielectric constant κ 3% low and 37% (76 cases); Tauc gap 13% low and 23% (31 cases, and 1 with no value). Over amorphous materials of all sorts, they were 1% high and 2% for 50 bond lengths, and 1% high and 13% for 53 coordination numbers. No formation energy or thermal conductivity was compared.", "properties": {"density": {"bar": "met", "least_change_taken_as_resolved": "12%"}, "Young's modulus": {"bar": "missed, with an error in a change of 21% (23% among films), against a bar of 11% and 64% for predicting no change", "least_change_taken_as_resolved": "26%"}, "refractive index": {"bar": "missed, with an error in a change of 4.1% among films, against a bar of 3.5% and 19% for predicting no change", "least_change_taken_as_resolved": "7%"}, "dielectric constant κ": {"bar": "missed, with an error in a change of 37% (45% among films), against a bar of 15% and 90% for predicting no change", "least_change_taken_as_resolved": "45%"}, "Tauc gap": {"bar": "missed, with an error in a change of 23%, against a bar of 9% and 39% for predicting no change", "least_change_taken_as_resolved": "26%"}, "mean bond length": {"bar": "missed, with an error in a change of 2.7% among films, against a bar of 2% and 22% for predicting no change", "least_change_taken_as_resolved": "4%"}, "mean coordination number": {"bar": "missed, with an error in a change of 13% (15% among films), against a bar of 10% and 69% for predicting no change", "least_change_taken_as_resolved": "17%"}}}, "atoms_in_the_cell": {"Al": 10, "N": 22, "O": 40, "Si": 29}, "density_g_per_cm3": 2.779, "youngs_modulus_gpa": 142.435, "mean_coordination": 4.0, "mean_bond_length_angstrom": 1.71, "formation_energy_ev_per_atom": -2.25, "static_dielectric_constant": 6.488, "refractive_index": 1.727, "tauc_gap_ev": 5.708, "bulk_modulus_gpa": 97.776, "shear_modulus_gpa": 56.647, "electronic_dielectric_constant": 2.927, "hse06_gap_between_levels_at_gamma_ev": 4.623, "failures": [], "structure_from_the_learned_potential": {"cubic_cell_side_angstrom": 10.678, "positions_angstrom": {"Al": [[7.036, 4.065, 10.105], [2.354, 5.79, 10.463], [6.627, 10.307, 2.381], [9.429, 10.624, 3.652], [5.429, 2.056, 1.318], [7.154, 9.473, 10.019], [3.461, 1.494, 7.557], [3.479, 6.075, 4.679], [2.985, 10.18, 10.53], [3.368, 6.45, 8.053]], "N": [[3.916, 0.99, 9.456], [2.066, 0.885, 0.733], [3.921, 8.924, 0.866], [7.594, 9.604, 1.052], [5.523, 2.46, 7.783], [6.532, 4.809, 3.329], [0.254, 9.853, 7.809], [10.415, 1.25, 2.672], [10.537, 7.474, 8.985], [5.238, 6.413, 5.011], [0.052, 3.473, 8.272], [0.363, 4.308, 2.741], [7.437, 4.586, 1.092], [3.058, 9.874, 3.626], [10.551, 2.679, 0.41], [2.29, 4.672, 4.771], [6.14, 5.105, 8.834], [2.39, 2.854, 6.929], [2.157, 6.949, 3.62], [6.21, 4.034, 6.015], [9.515, 8.053, 6.444], [6.206, 9.139, 5.893]], "O": [[10.281, 5.288, 0.135], [5.034, 0.397, 1.782], [2.255, 2.883, 9.481], [4.008, 2.867, 0.88], [1.4, 7.084, 0.404], [6.399, 0.051, 9.132], [10.464, 6.128, 4.635], [2.062, 5.263, 8.747], [8.43, 2.989, 6.795], [8.667, 9.391, 8.968], [5.086, 7.333, 7.571], [7.57, 10.668, 3.831], [10.44, 10.581, 0.017], [6.048, 7.888, 9.911], [9.52, 5.472, 7.002], [8.764, 3.247, 3.527], [5.338, 6.501, 1.347], [9.353, 1.294, 8.956], [3.819, 6.656, 9.91], [5.158, 0.661, 4.478], [5.584, 9.007, 3.004], [7.072, 1.049, 6.085], [2.17, 7.584, 7.549], [4.002, 5.032, 7.232], [9.421, 7.711, 0.626], [7.863, 6.182, 5.237], [7.685, 7.141, 2.364], [2.099, 9.231, 9.49], [6.262, 2.385, 10.353], [7.799, 7.129, 8.295], [2.029, 4.461, 0.778], [3.407, 0.247, 6.357], [2.834, 1.913, 4.418], [9.519, 9.044, 2.92], [9.794, 10.647, 5.351], [1.105, 9.002, 5.282], [3.53, 8.009, 5.502], [6.783, 2.191, 2.334], [0.398, 2.791, 4.922], [8.559, 3.735, 9.198]], "Si": [[6.473, 10.553, 5.133], [5.592, 1.408, 9.185], [6.731, 5.898, 2.0], [7.497, 3.618, 2.572], [5.173, 7.901, 5.853], [0.461, 4.219, 1.051], [9.297, 4.041, 7.615], [8.57, 8.404, 1.798], [4.722, 7.567, 0.301], [9.17, 7.968, 8.114], [2.996, 2.058, 10.62], [10.357, 2.846, 3.45], [6.509, 5.339, 4.92], [5.358, 4.253, 7.513], [6.884, 2.549, 6.53], [9.893, 2.716, 9.548], [1.201, 8.48, 8.441], [0.376, 1.09, 1.065], [10.49, 9.467, 6.139], [4.254, 9.636, 2.391], [3.559, 0.494, 4.753], [1.108, 5.546, 3.848], [6.27, 6.793, 8.606], [9.967, 10.488, 9.127], [2.006, 3.062, 5.264], [10.571, 6.894, 10.591], [9.35, 6.499, 5.717], [2.337, 8.465, 4.402], [1.718, 3.721, 8.225]]}}, "structure_relaxed_by_dft": {"cubic_cell_side_angstrom": 10.669, "positions_angstrom": {"Al": [[7.034, 4.051, 10.091], [2.352, 5.788, 10.463], [6.619, 10.309, 2.377], [9.418, 10.613, 3.646], [5.43, 2.063, 1.322], [7.152, 9.462, 10.02], [3.418, 1.459, 7.569], [3.463, 6.103, 4.688], [2.981, 10.175, 10.518], [3.362, 6.441, 8.047]], "N": [[3.916, 0.989, 9.452], [2.065, 0.884, 0.737], [3.913, 8.916, 0.863], [7.603, 9.609, 1.06], [5.55, 2.455, 7.784], [6.532, 4.801, 3.331], [0.247, 9.847, 7.801], [10.403, 1.248, 2.671], [10.53, 7.469, 8.974], [5.23, 6.41, 5.014], [0.058, 3.465, 8.259], [0.366, 4.296, 2.74], [7.434, 4.579, 1.091], [3.053, 9.88, 3.619], [10.542, 2.672, 0.407], [2.287, 4.684, 4.777], [6.123, 5.097, 8.835], [2.397, 2.846, 6.924], [2.145, 6.951, 3.607], [6.2, 4.027, 6.007], [9.504, 8.053, 6.435], [6.203, 9.134, 5.9]], "O": [[10.273, 5.279, 0.129], [5.031, 0.4, 1.765], [2.239, 2.857, 9.47], [4.012, 2.879, 0.877], [1.394, 7.082, 0.41], [6.398, 0.042, 9.127], [10.445, 6.118, 4.623], [2.065, 5.256, 8.751], [8.438, 3.001, 6.765], [8.66, 9.375, 8.968], [5.068, 7.329, 7.572], [7.566, 10.649, 3.825], [10.432, 10.564, 0.021], [6.046, 7.884, 9.91], [9.523, 5.484, 7.007], [8.761, 3.243, 3.542], [5.333, 6.487, 1.347], [9.336, 1.288, 8.949], [3.817, 6.652, 9.902], [5.162, 0.664, 4.472], [5.577, 9.006, 2.999], [7.084, 1.054, 6.07], [2.164, 7.569, 7.533], [3.995, 5.024, 7.232], [9.394, 7.695, 0.613], [7.85, 6.175, 5.247], [7.678, 7.137, 2.37], [2.106, 9.225, 9.471], [6.263, 2.377, 10.351], [7.783, 7.12, 8.283], [2.032, 4.45, 0.778], [3.393, 0.237, 6.347], [2.848, 1.928, 4.406], [9.529, 9.03, 2.917], [9.775, 10.651, 5.344], [1.099, 9.009, 5.272], [3.52, 7.996, 5.477], [6.789, 2.181, 2.337], [0.405, 2.793, 4.928], [8.553, 3.732, 9.18]], "Si": [[6.475, 10.544, 5.131], [5.593, 1.401, 9.177], [6.73, 5.886, 2.004], [7.498, 3.613, 2.575], [5.167, 7.897, 5.847], [0.46, 4.211, 1.052], [9.306, 4.041, 7.599], [8.566, 8.398, 1.798], [4.719, 7.56, 0.307], [9.156, 7.957, 8.105], [2.992, 2.062, 10.622], [10.353, 2.84, 3.456], [6.497, 5.337, 4.918], [5.351, 4.243, 7.505], [6.891, 2.549, 6.524], [9.889, 2.71, 9.534], [1.2, 8.472, 8.427], [0.377, 1.085, 1.066], [10.477, 9.47, 6.13], [4.243, 9.633, 2.382], [3.559, 0.499, 4.745], [1.104, 5.543, 3.84], [6.255, 6.784, 8.601], [9.96, 10.477, 9.12], [2.016, 3.07, 5.26], [10.558, 6.888, 10.577], [9.341, 6.499, 5.711], [2.324, 8.471, 4.382], [1.722, 3.714, 8.217]]}}, "run_times": ["melt and quench on the learned potential PET-MAD-S 1.6 (with VASP's single points, to correct its pressure), 6 runs (98 to 103 atoms): 5,505 to 7,292 s each on 4 vCPUs (AMD EPYC).", "r²SCAN+rVV10 relaxation in VASP, 6 runs (98 to 103 atoms): 169 to 519 s each on 16 vCPUs (AMD EPYC).", "r²SCAN response to a field in VASP, 4 runs (101 to 103 atoms): 722 to 922 s each on 16 vCPUs (AMD EPYC, Intel Xeon).", "r²SCAN+rVV10 force constants in VASP, 4 runs (101 to 103 atoms): 559 to 689 s each on 16 vCPUs (AMD EPYC).", "r²SCAN+rVV10 elastic constants in VASP, 6 runs (98 to 103 atoms): 494 to 912 s each on 16 vCPUs (AMD EPYC, Intel Xeon).", "HSE06 levels in VASP, 4 runs (101 to 103 atoms): 114 to 225 s each on 16 vCPUs (AMD EPYC).", "r²SCAN optical spectrum in VASP, 4 runs (101 to 103 atoms): 505 to 747 s each on 16 vCPUs (AMD EPYC)."]}